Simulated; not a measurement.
{"formula": "RbTl2VCl5", "space_group": "Immm", "property": "refractive index and optical absorption", "method": {"name": "r²SCAN+U+rVV10 by independent particles, moved to HSE06's gap, without excitons, local fields, phonons or spin–orbit coupling", "program": "dft", "known_error": "We have no test on magnets, and in our tests on 54 other crystals with direct gaps over 1.2 eV, it missed the refractive index measured below the gap by 3% on average."}, "notes": ["In a magnet one shift for all transitions is crude, and those within an ion's own shell, which colour many such crystals, are missing. If p, d or f levels of Tl form a band edge, spin–orbit coupling mixes them, which can brighten a weak or forbidden transition, though not one that parity forbids, and can shrink the spread between polarisations.", "Spin–orbit coupling, which is left out, narrows the band gap by an estimated 0.24 eV, and may move the onsets by as much.", "The onsets share the error of HSE06's gap. In our tests on 44 magnetic insulators of 3d metals, HSE06 missed the measured gap, mostly an edge of absorption, by 0.7 eV on average, and was usually too wide.", "The remaining notes are on the crystal's structure and ground state.", "In our tests on five chlorides and bromides, the gap in r²SCAN with a U was up to 1.5 eV too narrow.", "With spin–orbit coupling a gap in r²SCAN+U+rVV10 is usually too narrow, so it needn't be nearer the real one than the gap without.", "r²SCAN+U+rVV10 can choose the wrong magnetic order, or give one to a crystal that really has none."], "structure": {"cell": {"a": 4.845, "b": 7.178, "c": 15.029}, "sites": [["Rb", "2a", 0, 0, 0], ["Tl", "4j", 0.5, 0, 0.2936], ["V", "2c", 0.5, 0.5, 0], ["Cl", "2d", 0.5, 0, 0.5], ["Cl", "8l", 0, 0.2446, 0.3811]], "relaxed_in": "r²SCAN+U+rVV10 (U = 1 eV on V)", "starting_structure": "a calculated one from the Alexandria database"}, "values": {"refractive_index_at_long_wavelengths": 1.88, "electronic_permittivity": 3.53, "refractive_index_at_589_nm": 1.93, "refractive_index_at_589_nm_by_polarisation": {"along a": 1.92, "along b": 1.89, "along c": 1.97}, "birefringence_at_long_wavelengths": 0.071, "birefringence_at_589_nm": 0.083, "abbe_number": 25, "onset_of_direct_absorption_at_1_per_μm_eV": 3.59, "onset_above_band_gap_eV": 0.11, "onset_of_direct_absorption_at_10_per_μm_eV": 5.54, "direct_absorption_at_589_nm_per_μm": 0, "efficiency_of_an_ideal_solar_cell_0.5_μm_thick_by_direct_absorption_percent": 0.9}, "ground_state": {"method": "r²SCAN+U+rVV10", "program": "dft", "energy_above_hull_meV_per_atom": 41, "magnetic_order": "antiferromagnetic"}, "notes_on_the_results": {"notes": ["Every transition is moved up by 0.80 eV, which makes the least direct gap 3.51 eV, as in HSE06. The band gap in HSE06 is 3.48 eV, and without phonons nothing is absorbed between the two.", "The transition across r²SCAN+U+rVV10's least direct gap is weak: its Kane energy 2|p|²/m is 0.01 eV, as a mean over polarisations (0.00 along a, 0.01 along b and 0.02 along c). The first transition at that point whose mean Kane energy is 1 eV or more lies 2.39 eV higher.", "Some polarisation reaches 1 per μm at 3.57 eV, and at 3.67 eV all of them do, a spread of 0.09 eV. By axis, it is first reached at 3.58 eV along a, 3.67 eV along b and 3.61 eV along c.", "Up to 11 eV, the mean ε₂, smoothed by 0.1 eV, has peaks of 0.50 at 3.9 eV and 5.8 at 7.3 eV."]}, "run_times": {"this_property": ["HSE06 single point with band energies (18 atoms, 15 k-points, bands at 7 k-points, spin-polarised): 64 s on 16 vCPUs (Intel Xeon).", "r²SCAN+U+rVV10 single point with independent-particle optics (18 atoms, 72 k-points, 185 bands, k·p interpolation between the k-points, spin-polarised): 94 s on 16 vCPUs (Intel Xeon).", "r²SCAN+U+rVV10 single point with independent-particle optics (18 atoms, 72 k-points, 1 k-point for the optics, 49 empty bands, spin-polarised): 41 s on 16 vCPUs (AMD EPYC).", "Together these used 53 vCPU-minutes."]}}